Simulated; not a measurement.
{"series": "Co in place of C at the dislocations of diamond", "what_changes": "the dislocation", "about": "These values are gathered from the members' own records, and the series may have further members that aren't given here. A pair of members is compared in the methods that have both. The methods disagree on it if two put it in opposite orders, each by more than any stated margin, and it's otherwise too close to tell if one is within that margin. Signs are counted likewise. A percentage is null where the mean size is within the margin. Agreement between methods doesn't show that they're right.", "quantities": [{"quantity": "the binding energy at the best place found, with the Fermi level at mid-gap unless a note says otherwise, in eV (positive for attraction)", "methods_and_checks": ["Plane-wave PAW DFT, on periodic arrays of dislocations 1 to 4 nm apart. r²SCAN relaxed the structures, and the other methods are single points. This kind of calculation missed its small check against measurements. In Si, r²SCAN binds neutral O 44% and neutral B 90% more strongly than measured, and neutral Au 53% more weakly, though measurements average over sites. A weaker check of sites, mostly against images of nitride alloys, passed with 9 of 10: in eight cases in GaN, AlN and diamond (four from one experiment) r²SCAN puts the solute on the observed side of the core, as its size alone would, and in GaN it picks the dislocation that gathers more Al, but not the one that gathers more Mg. Binding energies in other hosts, and the charge levels, are unchecked."], "members": [{"member": "30° Shockley partial", "note": "Its charge is −1 at the core and 0 in the perfect crystal.", "r²SCAN": 2.52, "HSE06": 2.68, "dielectric-dependent r²SCAN hybrid": 2.71}, {"member": "90° Shockley partial (double period)", "note": "Its charge is −1 at the core and 0 in the perfect crystal. Its record lists doubts.", "r²SCAN": 3.5, "HSE06": 3.3, "dielectric-dependent r²SCAN hybrid": 3.49}, {"member": "Frank partial of interstitial type", "note": "Its charge is −1 at the core and 0 in the perfect crystal.", "r²SCAN": 5.04, "HSE06": 5.0, "dielectric-dependent r²SCAN hybrid": 5.05}, {"member": "perfect 60° dislocation (glide set)", "note": "Its charge is −1 at the core and 0 in the perfect crystal.", "r²SCAN": 4.56, "HSE06": 4.88, "dielectric-dependent r²SCAN hybrid": 5.0}, {"member": "Lomer edge dislocation", "note": "Its charge is −1 at the core and 0 in the perfect crystal. Its record lists doubts.", "r²SCAN": 5.01, "HSE06": 5.4, "dielectric-dependent r²SCAN hybrid": 5.48}], "agreement": {"margin": 0.03, "all methods": {"on_each_member's_sign": {"agree": 5, "disagree": 0}, "on_each_pair's_order": {"agree": 9, "disagree": 0, "too_close_to_tell": 1}}, "HSE06 against r²SCAN": {"on_each_member's_sign": {"agree": 5, "disagree": 0}, "on_each_pair's_order": {"agree": 9, "disagree": 0, "too_close_to_tell": 1}, "mean_difference": 0.126, "mean_absolute_difference_as_percent_of_the_mean_size": 5.4, "mean_absolute_difference_in_changes_between_members_as_percent_of_their_mean_size": 23.5}, "dielectric-dependent r²SCAN hybrid against r²SCAN": {"on_each_member's_sign": {"agree": 5, "disagree": 0}, "on_each_pair's_order": {"agree": 9, "disagree": 0, "too_close_to_tell": 1}, "mean_difference": 0.22, "mean_absolute_difference_as_percent_of_the_mean_size": 5.4, "mean_absolute_difference_in_changes_between_members_as_percent_of_their_mean_size": 21.2}}}]}